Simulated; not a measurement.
{"film": "amorphous In–Ga–Zn oxide (In:Ga:Zn = 1:1:2)", "defect": "an oxygen vacancy", "method": "Plane-wave PAW DFT in VASP 6.6.1, with the potentials In_d, Ga_d_GW, Zn, O and H, at 450 eV, in a periodic amorphous cell of about 72 metal atoms, made self-consistent at the one k-point (¼, ¼, ¼). Each run begins with a rough one in PBEsol, which in a charged cell gives a BRMIX warning, as it starts from neutral atoms. Every run is a single point at a structure that r²SCAN relaxed in our DFT code, in a cell that a learned potential had quenched. A defect's structure is a minimum from a search about one site. It needn't be the lowest there, nor its charge the stable one. The cell has one defect for about 100 O, and a uniform background cancels any charge. Its O are matched to the perfect film's by the least movement, which also names any vacant site, and a distance from the defect is from the nearest of that site and its H. r²SCAN and LAK are meta-GGAs, and HSE06 is a screened hybrid. A shift is a core electron's binding energy, as XPS sees it, less its element's mean in the perfect cell. An initial-state shift has no hole, and is that of the depth of r²SCAN's 1s level, for the metals too. A shift with the hole comes from the cost in total energy of taking an electron from one atom's O 1s, In 3d, Ga 2p or Zn 2p shell and out of the cell, while the valence electrons relax, without spin, and the atoms and the other core electrons are held. That cost less the 1s level's depth is set against its mean over eight O, or two atoms of that metal, drawn at random from the perfect cell, and the difference is added to the initial-state shift. A defect's cell is aligned with the perfect one on the levels of the half of the atoms that lie furthest from the defect. The atoms described are any hydroxyl's O, the nearest metal to any H on metal and, where electrons are trapped, the nearby metal or pair of metals whose spheres gain most s electrons in r²SCAN. Beside an H, those must also match the metals that hold the electrons in our DFT code. If that leaves no O or no metal, the most changed one is added, which is that within 4 Å whose 1s level the defect moves most, up or down. In, Ga and Zn count as bonded to O within 2.65, 2.35 and 2.5 Å, and to H within 2.45, 2.2 and 2.25, and H to O within 1.3. Sites with no such form, which can be most of them, give no value. Two sites that lead to one form count once, and a quantity is over those that have it in all its methods.", "film's_making": "The film is modelled by 8 cubic, periodic and stoichiometric cells of 162 atoms, with no surface and no hydrogen of their own. A learned potential cooled each from a melt, at 30 K/ps from 1,900 to 700 K, at no pressure. Most compositions were cooled more slowly, but those like this one then tend to crystallise. r²SCAN relaxed the cells to zero pressure, though a cube keeps a shear stress of about 1 GPa, and aged them: it put a vacancy (neutral, and +2) or a proton at each O, or a hydride beside each metal atom, relaxed, undid that and relaxed again, and kept any form that was over 0.04 eV lower with no O–O or metal–metal bond. A wider search can still find lower ones. A sputtered or ALD film isn't made so, and its structure may differ.", "known_errors": "An initial-state shift can have the wrong sign beside a defect: in our first 450 or so defects, r²SCAN's hole added 0.4 to 1.0 eV at a hydroxyl, and took 0.3 to 1.0 eV from a metal with trapped electrons, 0.2 ± 0.1 from a hydride's metal and 0.1 ± 0.2 from an O beside a vacancy. Beside a charged defect that was alone, with no free carriers, the shifts would be roughly 0.2 eV higher for each positive charge and lower for each negative one, which can be 100% of them, and that isn't added. The few drawn atoms leave the zero of the shifts with a hole unsure by about 0.04 eV, or 8% of a shift of 0.5 eV. In five defects' cells, a cutoff of 600 eV or four k-points moved r²SCAN's shifts by at most 0.01 eV, or 2% of their mean size. Between gases, such shifts were within about 5% of those of PySCF with all electrons, though each metal had only two or three gases. No larger cell was tried, and no second code has repeated a film.", "lab_check": "Against hydroxyls' measured O 1s shifts in eight crystalline hydroxides and oxyhydroxides, r²SCAN's were 14% (0.16 eV) off on average, mostly too small, which passes our bar of 25%. LAK's and HSE06's were 12% off. In amorphous InGaZnO₄, ZnGa₂O₄ and ZnAl₂O₄, seven separations of O 1s from a metal's line, less the same in that metal's own oxide, were 92% (0.23 eV) off in r²SCAN, which misses that bar, though the sources themselves scatter by 0.1 to 0.3 eV. The shifts of metal–metal bonds in GaSe and InSe had the right sign and were 33% too small, but are too few for a test. No shift at a vacancy or a hydride was checked.", "summary_of": "XPS shifts", "density_g/cm³": 5.67, "cells": 8, "the Ga 2p shift of a metal with a share of the trapped electrons at charge 0, with the hole, in eV": {"values": 22, "how_many_of_those_are_of_a_form_that": {"leaves a lasting rearrangement of the film": 5}, "mean": {"r²SCAN": -0.35, "LAK": -0.36, "HSE06": -0.38}, "standard_deviation": {"r²SCAN": 0.24, "LAK": 0.25, "HSE06": 0.26}, "least": {"LAK": -0.8}, "most": {"r²SCAN": 0.13, "LAK": 0.12, "HSE06": 0.15}}, "the Ga 2p shift of the most changed metal within 4 Å at charge +2, with the hole, in eV": {"values": 6, "how_many_of_those_are_of_a_form_that": {"leaves a lasting rearrangement of the film": 5, "relaxes to another structure in HSE06": 1, "lies over another that a wider search found at its site": 1}, "mean": {"LAK": 0.54, "HSE06": 0.59}, "standard_deviation": {"LAK": 0.27, "HSE06": 0.31}, "least": {"r²SCAN": 0.26, "LAK": 0.26, "HSE06": 0.29}, "most": {"r²SCAN": 1.03, "LAK": 1.03, "HSE06": 1.15}}, "the In 3d shift of a metal with a share of the trapped electrons at charge 0, with the hole, in eV": {"values": 17, "how_many_of_those_are_of_a_form_that": {"relaxes to another structure in HSE06": 1, "is shallow in r²SCAN, and may ionise in a larger cell": 1, "leaves a lasting rearrangement of the film": 2}, "mean": {"r²SCAN": -0.27, "HSE06": -0.32}, "standard_deviation": {"r²SCAN": 0.2, "LAK": 0.21, "HSE06": 0.21}, "most": {"r²SCAN": -0.05, "LAK": -0.03, "HSE06": -0.06}, "mean_by_the_atom's_neighbours,_or_for_a_hydroxyl's_H_by_its_O's": {"4 O (12 values)": {"r²SCAN": -0.29, "LAK": -0.29, "HSE06": -0.34}, "5 O (3 values)": {"r²SCAN": -0.17, "LAK": -0.18}}}, "the In 3d shift of the most changed metal within 4 Å at charge +2, with the hole, in eV": {"values": 7, "how_many_of_those_are_of_a_form_that": {"leaves a lasting rearrangement of the film": 5}, "mean": {"LAK": 0.22, "HSE06": 0.29}, "standard_deviation": {"r²SCAN": 0.44, "LAK": 0.45, "HSE06": 0.46}, "least": {"r²SCAN": -0.47, "LAK": -0.49, "HSE06": -0.45}, "most": {"r²SCAN": 0.84, "LAK": 0.83, "HSE06": 0.94}}, "the O 1s shift of the most changed O within 4 Å at charge +2, with the hole, in eV": {"values": 35, "how_many_of_those_are_of_a_form_that": {"leaves a lasting rearrangement of the film": 18, "relaxes to another structure in HSE06": 1, "lies over another that a wider search found at its site": 6}, "mean": {"r²SCAN": 0.33, "LAK": 0.34, "HSE06": 0.35}, "standard_deviation": {"r²SCAN": 0.48, "LAK": 0.48, "HSE06": 0.49}, "least": {"r²SCAN": -0.94, "LAK": -0.95, "HSE06": -0.96}, "most": {"r²SCAN": 1.07, "LAK": 1.11, "HSE06": 1.14}, "mean_by_the_atom's_neighbours,_or_for_a_hydroxyl's_H_by_its_O's": {"GaZn2 (3 values)": {"r²SCAN": 0.17, "LAK": 0.18, "HSE06": 0.17}, "GaZn3 (5 values)": {"r²SCAN": 0.74, "LAK": 0.74}, "In2Zn2 (3 values)": {"r²SCAN": 0.33, "LAK": 0.35, "HSE06": 0.34}, "InGaZn (3 values)": {"r²SCAN": 0.54, "LAK": 0.57, "HSE06": 0.58}, "InGaZn2 (5 values)": {"r²SCAN": 0.3, "LAK": 0.31, "HSE06": 0.32}}}, "the O 1s shift of the most changed O within 4 Å at charge 0, with the hole, in eV": {"values": 32, "how_many_of_those_are_of_a_form_that": {"leaves a lasting rearrangement of the film": 6, "relaxes to another structure in HSE06": 1, "is shallow in r²SCAN, and may ionise in a larger cell": 1}, "mean": {"r²SCAN": -0.06, "LAK": -0.07, "HSE06": -0.08}, "standard_deviation": {"r²SCAN": 0.46, "LAK": 0.47, "HSE06": 0.48}, "most": {"r²SCAN": 0.77, "LAK": 0.81, "HSE06": 0.81}, "mean_by_the_atom's_neighbours,_or_for_a_hydroxyl's_H_by_its_O's": {"Ga2Zn (4 values)": {"r²SCAN": 0.21, "HSE06": 0.21}, "GaZn3 (3 values)": {"r²SCAN": 0.35, "LAK": 0.33, "HSE06": 0.35}, "InGaZn (3 values)": {"r²SCAN": -0.17, "LAK": -0.16, "HSE06": -0.17}, "InGaZn2 (7 values)": {"r²SCAN": 0.04, "LAK": 0.04, "HSE06": 0.04}, "InZn3 (3 values)": {"r²SCAN": -0.15, "LAK": -0.16, "HSE06": -0.18}}}, "the Zn 2p shift of a metal with a share of the trapped electrons at charge 0, with the hole, in eV": {"values": 10, "how_many_of_those_are_of_a_form_that": {"leaves a lasting rearrangement of the film": 4, "is shallow in r²SCAN, and may ionise in a larger cell": 1}, "mean": {"r²SCAN": -0.13, "LAK": -0.2, "HSE06": -0.19}, "standard_deviation": {"r²SCAN": 0.27, "LAK": 0.31, "HSE06": 0.29}, "most": {"LAK": 0.3}}, "the Zn 2p shift of the most changed metal within 4 Å at charge +2, with the hole, in eV": {"values": 22, "how_many_of_those_are_of_a_form_that": {"leaves a lasting rearrangement of the film": 8, "lies over another that a wider search found at its site": 5}, "mean": {"r²SCAN": 0.71, "LAK": 0.7, "HSE06": 0.77}, "standard_deviation": {"r²SCAN": 0.27, "LAK": 0.27, "HSE06": 0.29}, "least": {"HSE06": -0.13}, "most": {"r²SCAN": 1.03, "LAK": 1.02, "HSE06": 1.08}, "mean_by_the_atom's_neighbours,_or_for_a_hydroxyl's_H_by_its_O's": {"3 O (18 values)": {"HSE06": 0.84}, "4 O (3 values)": {"r²SCAN": 0.45, "LAK": 0.43, "HSE06": 0.49}}}, "the change from the perfect film in the mean initial-state shift of the O within 4 Å of the defect at charge +2, in eV": {"values": 35, "how_many_of_those_are_of_a_form_that": {"leaves a lasting rearrangement of the film": 18, "relaxes to another structure in HSE06": 1, "lies over another that a wider search found at its site": 6}, "mean": {"r²SCAN": 0.21}, "standard_deviation": {"r²SCAN": 0.15}, "least": {"r²SCAN": -0.36}, "most": {"r²SCAN": 0.47}}, "the change from the perfect film in the mean initial-state shift of the O within 4 Å of the defect at charge 0, in eV": {"values": 32, "how_many_of_those_are_of_a_form_that": {"leaves a lasting rearrangement of the film": 6, "relaxes to another structure in HSE06": 1, "is shallow in r²SCAN, and may ionise in a larger cell": 1}, "mean": {"r²SCAN": 0.01}, "standard_deviation": {"r²SCAN": 0.07}, "most": {"r²SCAN": 0.19}}, "the change from the perfect film in the number of the cell's O with an initial-state shift of over +0.8 eV at charge +2": {"values": 35, "how_many_of_those_are_of_a_form_that": {"leaves a lasting rearrangement of the film": 18, "relaxes to another structure in HSE06": 1, "lies over another that a wider search found at its site": 6}, "mean": {"r²SCAN": 1.26}, "standard_deviation": {"r²SCAN": 1.36}, "least": {"r²SCAN": -1.0}, "most": {"r²SCAN": 4.0}}, "the change from the perfect film in the number of the cell's O with an initial-state shift of over +0.8 eV at charge 0": {"values": 32, "how_many_of_those_are_of_a_form_that": {"leaves a lasting rearrangement of the film": 6, "relaxes to another structure in HSE06": 1, "is shallow in r²SCAN, and may ionise in a larger cell": 1}, "mean": {"r²SCAN": 0.44}, "standard_deviation": {"r²SCAN": 0.88}, "least": {"r²SCAN": -1.0}, "most": {"r²SCAN": 3.0}}}